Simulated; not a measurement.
{"formula": "ZnMnSeS", "space_group": "R3m", "property": "relaxed structure and formation energy", "method": {"name": "r²SCAN", "program": "dft", "known_error": "On compounds other than oxides and halides in our tests, it missed measured formation enthalpies by 0.06 eV per atom and volumes by 1.6% on average. Its competing phases and elements may have used any of our builds. Put on one zero, their energies agreed within 0.13 meV per atom in nine of ten, but about one magnetic run in fifty ended in another state."}, "notes": ["A learned potential took the relaxation's first steps, and DFT finished it. No distortion of lower symmetry was looked for, except any that an order of spins or orbitals brings, so the crystal may be unstable against one.", "The hull is built from a list of measured and predicted phases of these elements, in the same method. Most of those were relaxed by a learned potential and then loosely by DFT, which in a few left the potential's cell as it was.", "In our tests the cohesive energies of 22 transition metals missed by 0.4 eV per atom on average, and a compound carries its elements' errors in proportion.", "Our list of phases has no other structure of this formula, so none was compared.", "A non-collinear magnetic order, of which none was calculated, may be lower.", "Its gap is called direct or indirect in the zone of the magnetic cell, which is twice as large as the crystal's primitive cell and folds its bands.", "r²SCAN can choose the wrong magnetic order, or give one to a crystal that really has none."], "caution": "Some of these results are doubtful; see the notes after them.", "structure": {"cell": {"a": 3.969, "c": 19.498}, "sites": [["Zn", "3a", 0, 0, 0], ["Mn", "3a", 0, 0, 0.4921], ["Se", "3a", 0, 0, 0.6227], ["S", "3a", 0, 0, 0.12]], "relaxed_in": "r²SCAN", "before_relaxation": {"source": "a calculated one from the Alexandria database", "space_group": "R3m", "cell": {"a": 4.025, "c": 19.566}, "sites": [["Zn", "3a", 0, 0, 0], ["Mn", "3a", 0, 0, 0.492], ["Se", "3a", 0, 0, 0.6223], ["S", "3a", 0, 0, 0.1205]]}}, "values": {"formation_energy_eV_per_atom": -0.968, "energy_above_hull_meV_per_atom": 18, "cohesive_energy_eV_per_atom": 3.51, "band_gap_eV": 2.3, "gap_is_direct": true, "least_direct_gap_eV": 2.3, "density_g_per_cm3": 4.33, "volume_Å3_per_atom": 22.16, "magnetic_order": "antiferromagnetic", "kind_of_order_is_decided_in_this_method": true, "net_moment_μB_per_formula_unit": 0.0, "dimensions_of_bonding": 3, "is_polar": true, "nearest_neighbours_Å": {"Zn–S": 2.34, "Mn–S": 2.41, "Zn–Se": 2.45}, "neighbours": {"Zn": "1 S at 2.34 Å and 3 Se at 2.45 Å [ZnSSe₃ tetrahedron]", "Mn": "3 S at 2.41 Å and 1 Se at 2.55 Å [MnS₃Se tetrahedron]", "Se": "3 Zn at 2.45 Å and 1 Mn at 2.55 Å", "S": "1 Zn at 2.34 Å and 3 Mn at 2.41 Å"}, "shortest_distances_of_other_pairs_Å": {"Zn–Mn": 3.85, "Zn–Zn": 3.97, "Mn–Mn": 3.97}, "lowest_mixture_of_other_formulas": [{"formula": "MnS", "space_group": "F-43m", "share_of_atoms": 0.5, "formation_energy_eV_per_atom": -1.12, "structure_is_from": "the Materials Project"}, {"formula": "ZnSe", "space_group": "F-43m", "share_of_atoms": 0.5, "formation_energy_eV_per_atom": -0.851, "structure_is_from": "the Materials Project"}], "energy_above_that_mixture_meV_per_atom": 18}, "notes_on_the_results": {"notes": ["Through its 3 Se and 1 S, Zn shares corners with 6 Zn (Zn–Se–Zn 108°) and 6 Mn. Through its 1 Se and 3 S, Mn shares corners with 6 Zn and 6 Mn (Mn–S–Mn 111°).", "The formation energy is relative to hcp Zn, antiferromagnetic δ-Mn (lower in r²SCAN than its usual form), trigonal Se and orthorhombic S₈.", "The MnS in the mixture lies 45 meV per atom below its usual form, which is in space group Fm-3m (COD 9008675).", "In its magnetic order, a distortion strains the crystal by up to 0.4%, which is averaged out in the structure that is given. Before that averaging, Mn has 3 S (1 at 2.39 and 2 at 2.42 Å).", "Without a U, the gap in r²SCAN of a compound with moments on an open d shell can be several times too narrow."]}, "run_times": {"relaxation_and_ground_state": ["The learned potential PET-OMat, first guess at the structure, which DFT may not use (4 atoms): 6 s on 4 vCPUs (AMD EPYC).", "r²SCAN single point, 11 runs (spin-polarised): from 6 s (4 atoms, 108 k-points) to 15 s (16 atoms, 32 k-points, light settings) on 4 vCPUs (AMD EPYC), summing to 97 s.", "r²SCAN single point, 2 runs (spin-polarised): 14 s (8 atoms, 256 k-points) and 19 s (16 atoms, 128 k-points) on 16 vCPUs (AMD EPYC).", "r²SCAN relaxation (4 atoms, 108 k-points, spin-polarised, 6 steps): 14 s on 4 vCPUs (AMD EPYC).", "r²SCAN relaxation, 2 runs (spin-polarised, 5 steps): 11 s (8 atoms, 60 k-points) and 15 s (16 atoms, 36 k-points) on 16 vCPUs (AMD EPYC).", "r²SCAN single point with band energies, 2 runs (8 atoms, 256 k-points, spin-polarised): 14 s (bands at 15 k-points) and 24 s (bands at 112 k-points) on 16 vCPUs (AMD EPYC).", "Together these used 34 vCPU-minutes."]}}